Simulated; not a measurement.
{"formula": "Mn5Al8", "space_group": "I-43m", "property": "relaxed structure and formation energy", "method": {"name": "r²SCAN", "program": "dft", "known_error": "On magnetic metals in our tests, it missed measured formation enthalpies by 0.08 eV per atom and volumes by 2% on average. Its competing phases and elements may have used any of our builds. Put on one zero, their energies agreed within 0.13 meV per atom in nine of ten, but about one magnetic run in fifty ended in another state."}, "notes": ["A learned potential took the relaxation's first steps, and DFT finished it. No distortion of lower symmetry was looked for, except any that an order of spins or orbitals brings, so the crystal may be unstable against one.", "The hull is built from a list of measured and predicted phases of these elements, in the same method. Most of those were relaxed by a learned potential and then loosely by DFT, which in a few left the potential's cell as it was.", "In our tests the cohesive energies of 22 transition metals missed by 0.4 eV per atom on average, and a compound carries its elements' errors in proportion.", "The states at the Fermi level are averaged over about 0.1 eV.", "A label such as Mn1 counts that element's sites, in the structure's order.", "The formation energy is relative to antiferromagnetic δ-Mn (lower in r²SCAN than its usual form) and fcc Al.", "r²SCAN can give a metal moments that are too large, or that the real one lacks, and can choose the wrong order.", "r²SCAN's large moments on Mn made several metals' volumes over 5% too large in our tests."], "structure": {"cell": {"a": 9.038}, "sites": [["Mn", "8c", 0.1737, 0.1737, 0.1737], ["Mn", "12e", 0.3536, 0, 0], ["Al", "8c", 0.3926, 0.3926, 0.3926], ["Al", "24g", 0.1869, 0.1869, 0.4678]], "relaxed_in": "r²SCAN", "before_relaxation": {"source": "a calculated one from the Alexandria database", "space_group": "I-43m", "cell": {"a": 8.978}, "sites": [["Mn", "8c", 0.1754, 0.1754, 0.1754], ["Mn", "12e", 0.3534, 0, 0], ["Al", "8c", 0.3923, 0.3923, 0.3923], ["Al", "24g", 0.186, 0.186, 0.4681]]}}, "values": {"formation_energy_eV_per_atom": -0.275, "energy_above_hull_meV_per_atom": 11, "cohesive_energy_eV_per_atom": 3.73, "band_gap_eV": 0.0, "states_at_fermi_level_per_eV_per_atom": 0.35, "unenhanced_sommerfeld_coefficient_mJ_per_K2_per_mol_of_atoms": 0.84, "density_g_per_cm3": 4.41, "volume_Å3_per_atom": 14.2, "magnetic_order": "antiferromagnetic", "kind_of_order_is_decided_in_this_method": true, "net_moment_μB_per_formula_unit": 0.0, "dimensions_of_bonding": 3, "is_polar": false, "nearest_neighbours_Å": {"Mn–Al": 2.58}, "neighbours": {"Mn1": "9 Al (3 at 2.58, 3 at 2.66 and 3 at 2.68 Å) and 3 Mn at 2.75 Å [distorted icosahedron]", "Mn2": "10 Al at 2.60 to 2.88 Å and 3 Mn (1 at 2.65 and 2 at 2.75 Å)", "Al1": "6 Mn (3 at 2.61 and 3 at 2.68 Å) and 6 Al (3 at 2.72 and 3 at 2.75 Å) [icosahedron]", "Al2": "6 Mn at 2.58 to 2.88 Å and 5 Al (4 at 2.68 and 1 at 2.72 Å)"}, "lowest_mixture_of_other_formulas": [{"formula": "Mn3Al5", "space_group": "I4/mmm", "share_of_atoms": 0.923, "formation_energy_eV_per_atom": -0.283, "structure_is_from": "Alexandria"}, {"formula": "MnAl", "space_group": "P4/mmm", "share_of_atoms": 0.077, "formation_energy_eV_per_atom": -0.324, "structure_is_from": "the Materials Project"}], "energy_above_that_mixture_meV_per_atom": 11}, "measured": ["Measured on Mn5Al8 (R3m): formation enthalpy -40.8 kcal/mol (298 K).", "Measured on Mn5Al8 (R3m): formation enthalpy -40.8 kcal/mol, or -0.136 eV/atom (298 K)."], "notes_on_the_results": {"notes": ["Learned potentials relaxed some other structures of this formula and put them higher, and DFT didn't calculate them. The nearest is in space group R3m, and is estimated to lie about 110 meV per atom higher.", "The relaxed crystal is itself among the listed phases, one built by analogy with a form of Fe₅Al₈."]}, "run_times": {"relaxation_and_ground_state": ["The learned potential PET-OMat, first guess at the structure, which DFT may not use (26 atoms): 14 s on 4 vCPUs (AMD EPYC).", "r²SCAN single point, 2 runs (26 atoms, spin-polarised): 13 s (3×3×3 k-mesh) and 30 s (108 k-points, light settings) on 4 vCPUs (AMD EPYC).", "r²SCAN single point, 46 runs (spin-polarised): from 8 s to 78 s (both of those: 26 atoms, 5×5×5 k-mesh, light settings) on 16 vCPUs (AMD EPYC), summing to 20 min.", "r²SCAN relaxation, 3 runs (spin-polarised): from 19 s (26 atoms, 5×5×5 k-mesh, 5 steps) to 35 s (26 atoms, 5×5×5 k-mesh, 7 steps) on 16 vCPUs (AMD EPYC), summing to 78 s.", "r²SCAN single point, 3 runs (26 atoms, 5×5×5 k-mesh, spin-polarised, light settings): 50 s to 14 min each on 16 vCPUs (AMD EPYC), summing to 16 min.", "r²SCAN single point with band energies (52 atoms, 128 k-points, bands at 36 k-points, spin-polarised): 77 s on 16 vCPUs (AMD EPYC).", "Together these used 10 vCPU-hours."]}}